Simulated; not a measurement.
{"formula": "C24H22N4O8S2", "space_group": "P-1", "property": "spin–orbit splittings at the band edges", "method": {"name": "r²SCAN with spin–orbit coupling", "program": "dft", "known_error": "In our tests on 11 semiconductors with no atom heavier than tellurium, r²SCAN's split-off energies were typically 5% under the measured ones (in Carrier and Wei, arXiv:cond-mat/0403409), while its gaps are usually too narrow, and its spin splittings have had only one test against measurement (Sakano et al., arXiv:1205.3005)."}, "notes": ["The bands, and so the gap, were made self-consistent with spin–orbit coupling, with no atom moved.", "The crystal has an inversion, which with time reversal keeps every level twofold, so no band's spins are split.", "Coordinates of k are in the reciprocal axes of the conventional cell.", "The remaining notes are on the crystal's structure and ground state.", "In a crystal of molecules, the gap in r²SCAN+rVV10 was typically 35 to 45% narrower than by G₀W₀ in our tests."], "structure": {"cell": {"a": 8.108, "b": 8.088, "c": 9.656, "alpha": 96.09, "beta": 102.8, "gamma": 109.2}, "sites": [["C", "2i", 0.0165, 0.0656, 0.3207], ["C", "2i", 0.0491, 0.9688, 0.5592], ["C", "2i", 0.0816, 0.8847, 0.7919], ["C", "2i", 0.0841, 0.3893, 0.8221], ["C", "2i", 0.1038, 0.4437, 0.6925], ["C", "2i", 0.2102, 0.942, 0.5544], ["C", "2i", 0.2125, 0.3332, 0.9045], ["C", "2i", 0.2537, 0.4474, 0.6422], ["C", "2i", 0.3023, 0.891, 0.6693], ["C", "2i", 0.3603, 0.3348, 0.8543], ["C", "2i", 0.3798, 0.3928, 0.7265], ["C", "2i", 0.4885, 0.7229, 0.0804], ["H", "2i", -0.0331, 0.39, 0.8583], ["H", "2i", 0.0003, 0.4852, 0.6307], ["H", "2i", 0.042, 0.8643, 0.8903], ["H", "2i", 0.1407, 0.0523, 0.3077], ["H", "2i", 0.1989, 0.2908, 1.0055], ["H", "2i", 0.2679, 0.9616, 0.4642], ["H", "2i", 0.2786, 0.8906, 0.1401], ["H", "2i", 0.2704, 0.4905, 0.542], ["H", "2i", 0.3161, 0.8311, 0.8713], ["H", "2i", 0.3326, 0.077, 0.0968], ["H", "2i", 0.4278, 0.8695, 0.6723], ["O", "2i", 0.2388, 0.9914, 0.128], ["O", "2i", 0.2802, 0.4426, 0.2806], ["O", "2i", 0.4429, 0.7423, 0.4283], ["O", "2i", 0.4821, 0.7857, 0.9671], ["N", "2i", 0.2379, 0.8666, 0.7852], ["N", "2i", 0.3653, 0.7058, 0.1554], ["S", "2i", 0.4133, 0.6193, 0.2969]], "relaxed_in": "r²SCAN+rVV10", "starting_structure": "a measured one from the Crystallography Open Database"}, "values": {"r²SCAN_gap_without_the_coupling_eV": 2.6, "r²SCAN_gap_with_the_coupling_eV": 2.6, "valence_top_at": "zone-boundary point k = (0.5, 0, 0)", "conduction_bottom_at": "Γ", "valence_spin_splitting_meV": 0, "valence_spin_splitting_coefficient_α_eV_Å": 0, "conduction_spin_splitting_meV": 0, "conduction_spin_splitting_coefficient_α_eV_Å": 0}, "ground_state": {"method": "r²SCAN+rVV10", "program": "dft", "energy_above_hull_meV_per_atom": 230, "magnetic_order": "none"}, "notes_on_the_results": {"notes": ["Without the coupling, neither edge is a threefold level that lies clear of the other bands, so no split-off energy is given.", "The remaining notes are on the crystal's structure and ground state.", "Its volume ends 7% smaller than in the measured structure from which it began. The calculation leaves out thermal and zero-point expansion."]}, "run_times": {"this_property": ["r²SCAN single point, 2 runs (60 atoms): 5 s (18 k-points) and 42 s (80 k-points) on 16 vCPUs.", "r²SCAN single point with band energies, 2 runs (60 atoms, 18 k-points): 21 s (bands at 30 k-points) and 36 s (bands at 96 k-points) on 16 vCPUs (Intel Xeon).", "r²SCAN+SOC single point with band energies (60 atoms, 18 k-points, with a search for the band edges over many further k-points): 31 s on 16 vCPUs (Intel Xeon).", "Together these used 36 vCPU-minutes."]}}